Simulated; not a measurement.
{"formula": "BiCrSe2", "space_group": "P2_1/m", "property": "Bader charges", "method": {"name": "r²SCAN+rVV10, with Bader's analysis of the density", "program": "our DFT code", "known_error": "In our tests on over 100 crystals, our DFT code's and VASP's mean charges of an element differed by 0.01 e in the median, and by about 0.3 e at most, in perchlorates, where our DFT code's match a calculation with all the electrons."}, "notes": ["A Bader charge is not an oxidation state: in a salt it's usually smaller, and in an alloy it also counts how the atoms share the space.", "Our own script averages the atoms' charges, and gives any maximum of the density on a bond between two like atoms of a non-metal or metalloid to those atoms.", "Electrons between the atoms, as in an electride, count as an atom's unless the density has a maximum there.", "The values leave out spin–orbit coupling.", "The remaining notes are on the crystal's structure and ground state.", "Without a U, r²SCAN+rVV10 can turn an insulating sulfide or selenide with moments into a metal, as r²SCAN did GaV₄S₈ in our tests, though most such metals had no gap in HSE06 either.", "r²SCAN+rVV10 can give a metal moments that are too large, or that the real one lacks, and can choose the wrong order."], "caution": "The crystal's structure or ground state is in some doubt; see the notes after the results.", "structure": {"cell": {"a": 6.226, "b": 3.633, "c": 8.827, "beta": 103.57}, "sites": [["Bi", "2e", 0.2477, 0.25, 0.0028], ["Cr", "2e", 0.7536, 0.25, 0.4983], ["Se", "2e", 0.1396, 0.25, 0.6652], ["Se", "2e", 0.3616, 0.25, 0.3417]], "relaxed_in": "r²SCAN+rVV10", "starting_structure": "a calculated one from the Alexandria database"}, "values": {"mean_charges_e": {"Bi": 0.41, "Cr": 1.26, "Se": -0.84}, "mean_basin_volumes_Å3": {"Bi": 33.1, "Cr": 10.3, "Se": 26.8}}, "ground_state": {"method": "r²SCAN+rVV10", "program": "our DFT code", "energy_above_hull_meV_per_atom": 17, "magnetic_order": "antiferromagnetic", "kind_of_order_is_decided_in_this_method": false}, "notes_on_the_results": {"notes": ["The remaining notes are on the crystal's structure and ground state.", "The crystal's relaxation began in space group P3m1 with 4 atoms in the primitive cell, and didn't keep that symmetry.", "The magnetic order is undecided, since the lowest states are too close to rank with confidence.", "The pattern of the opposed spins is in doubt, since the order that was lowest in rougher runs seems to lack a change of structure by which the ground state gained.", "Spin–orbit coupling takes the ground state's density of states at the Fermi level from 0.15 to 0.19 per eV per atom."]}, "run_times": {"this_property": ["Our DFT code, r²SCAN+rVV10 single point with Bader charges (16 atoms, 864 k-points, spin-polarised): 4.8 min on 16 vCPUs (Intel Xeon)."]}}